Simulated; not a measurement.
{"series": "Sn on As's site in different crystals, at a charge of +1, as a scatterer of heat", "what_changes": "the host, in order of its own conductivity", "about": "These values are gathered from the members' own records, and the series may have further members that aren't given here. A pair of members is compared in the methods that have both. The methods disagree on it if two put it in opposite orders, each by more than any stated margin, and it's otherwise too close to tell if one is within that margin. Signs are counted likewise. A percentage is null where the mean size is within the margin. Agreement between methods doesn't show that they're right.", "quantities": [{"quantity": "the thermal resistivity that 1e20 defects per cm³ add at 300 K, in m K/kW", "methods_and_checks": ["Each value is from VASP's force constants in that method, our T-matrix for one defect, and phono3py's Boltzmann equation, with our own sum over the three lowest branches. HSE06 and PBEsol take part of their force constants from r²SCAN, so the three aren't independent. Scattering by free carriers is left out, and for dopants that give them the measured added resistivity is typically four times r²SCAN's. For other impurities r²SCAN's is typically off by a factor of 1.6, either way. Both missed our pass mark of 1.5. Defects nearly always lower the conductivity, so the tally of signs says little here."], "members": [{"member": "InAs", "note": "It's rough in every method, for a reason that its own record gives.", "r²SCAN": 37.0, "HSE06": 37.1, "PBEsol": 37.5}, {"member": "GaAs", "note": "It's rough in every method, for a reason that its own record gives.", "r²SCAN": 16.2, "HSE06": 16.7, "PBEsol": 17.3}], "agreement": {"all methods": {"on_each_member's_sign": {"agree": 2, "disagree": 0}, "on_each_pair's_order": {"agree": 1, "disagree": 0}}, "HSE06 against r²SCAN": {"on_each_member's_sign": {"agree": 2, "disagree": 0}, "on_each_pair's_order": {"agree": 1, "disagree": 0}, "mean_difference": 0.3, "mean_absolute_difference_as_percent_of_the_mean_size": 1.1, "mean_absolute_difference_in_changes_between_members_as_percent_of_their_mean_size": 1.9}, "PBEsol against r²SCAN": {"on_each_member's_sign": {"agree": 2, "disagree": 0}, "on_each_pair's_order": {"agree": 1, "disagree": 0}, "mean_difference": 0.8, "mean_absolute_difference_as_percent_of_the_mean_size": 3.0, "mean_absolute_difference_in_changes_between_members_as_percent_of_their_mean_size": 2.9}}}, {"quantity": "the fall in the conductivity, as a mean over directions, at 300 K with 1e20 defects per cm³, in per cent", "methods_and_checks": ["Each value is from VASP's force constants in that method, our T-matrix for one defect, and phono3py's Boltzmann equation, with our own sum over the three lowest branches. HSE06 and PBEsol take part of their force constants from r²SCAN, so the three aren't independent. Scattering by free carriers is left out, and for dopants that give them the measured added resistivity is typically four times r²SCAN's. For other impurities r²SCAN's is typically off by a factor of 1.6, either way. Both missed our pass mark of 1.5. Defects nearly always lower the conductivity, so the tally of signs says little here."], "members": [{"member": "InAs", "note": "It's rough in every method, for a reason that its own record gives.", "r²SCAN": 48.4, "HSE06": 51.3, "PBEsol": 44.7}, {"member": "GaAs", "note": "It's rough in every method, for a reason that its own record gives.", "r²SCAN": 41.2, "HSE06": 43.9, "PBEsol": 39.0}], "agreement": {"margin": 1.0, "all methods": {"on_each_member's_sign": {"agree": 2, "disagree": 0}, "on_each_pair's_order": {"agree": 1, "disagree": 0}}, "HSE06 against r²SCAN": {"on_each_member's_sign": {"agree": 2, "disagree": 0}, "on_each_pair's_order": {"agree": 1, "disagree": 0}, "mean_difference": 2.8, "mean_absolute_difference_as_percent_of_the_mean_size": 6.2, "mean_absolute_difference_in_changes_between_members_as_percent_of_their_mean_size": 2.8}, "PBEsol against r²SCAN": {"on_each_member's_sign": {"agree": 2, "disagree": 0}, "on_each_pair's_order": {"agree": 1, "disagree": 0}, "mean_difference": -2.95, "mean_absolute_difference_as_percent_of_the_mean_size": 6.6, "mean_absolute_difference_in_changes_between_members_as_percent_of_their_mean_size": 20.8}}}, {"quantity": "the guest's mean stiffness against being moved alone, as a change in per cent from that of the atom that it replaces", "methods_and_checks": ["Each value is from VASP's force constants in that method, our T-matrix for one defect, and phono3py's Boltzmann equation, with our own sum over the three lowest branches. HSE06 and PBEsol take part of their force constants from r²SCAN, so the three aren't independent. Scattering by free carriers is left out, and for dopants that give them the measured added resistivity is typically four times r²SCAN's. For other impurities r²SCAN's is typically off by a factor of 1.6, either way. Both missed our pass mark of 1.5."], "members": [{"member": "InAs", "note": "It's rough in every method, for a reason that its own record gives.", "r²SCAN": -24.0, "HSE06": -32.0, "PBEsol": -17.0}, {"member": "GaAs", "note": "It's rough in every method, for a reason that its own record gives.", "r²SCAN": -21.0, "HSE06": -29.0, "PBEsol": -16.0}], "agreement": {"margin": 2.0, "all methods": {"on_each_member's_sign": {"agree": 2, "disagree": 0}, "on_each_pair's_order": {"agree": 0, "disagree": 0, "too_close_to_tell": 1}}, "HSE06 against r²SCAN": {"on_each_member's_sign": {"agree": 2, "disagree": 0}, "on_each_pair's_order": {"agree": 1, "disagree": 0}, "mean_difference": -8.0, "mean_absolute_difference_as_percent_of_the_mean_size": 35.6, "mean_absolute_difference_in_changes_between_members_as_percent_of_their_mean_size": 0.0}, "PBEsol against r²SCAN": {"on_each_member's_sign": {"agree": 2, "disagree": 0}, "on_each_pair's_order": {"agree": 0, "disagree": 0, "too_close_to_tell": 1}, "mean_difference": 6.0, "mean_absolute_difference_as_percent_of_the_mean_size": 26.7, "mean_absolute_difference_in_changes_between_members_as_percent_of_their_mean_size": 66.7}}}]}